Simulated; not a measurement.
{"formula": "Zn5GaAl2", "space_group": "Pbam", "property": "Bader charges", "method": {"name": "r²SCAN, with Bader's analysis of the density", "program": "our DFT code", "known_error": "In our tests on over 100 crystals, our DFT code's and VASP's mean charges of an element differed by 0.01 e in the median, and by about 0.3 e at most, in perchlorates, where our DFT code's match a calculation with all the electrons."}, "notes": ["A Bader charge is not an oxidation state: in a salt it's usually smaller, and in an alloy it also counts how the atoms share the space.", "Our own script averages the atoms' charges, and gives any maximum of the density on a bond between two like atoms of a non-metal or metalloid to those atoms.", "Electrons between the atoms, as in an electride, count as an atom's unless the density has a maximum there."], "structure": {"cell": {"a": 5.597, "b": 11.083, "c": 3.914}, "sites": [["Zn", "2a", 0, 0, 0], ["Zn", "4g", 0.0003, 0.2466, 0], ["Zn", "4h", 0.2464, 0.1268, 0.5], ["Ga", "2c", 0, 0.5, 0], ["Al", "4h", 0.2493, 0.8742, 0.5]], "relaxed_in": "r²SCAN", "starting_structure": "a calculated one from the Alexandria database"}, "values": {"mean_charges_e": {"Zn": -0.21, "Ga": -0.44, "Al": 0.75}, "mean_basin_volumes_Å3": {"Zn": 15.6, "Ga": 18.1, "Al": 12.7}}, "ground_state": {"method": "r²SCAN", "program": "our DFT code", "energy_above_hull_meV_per_atom": 52, "magnetic_order": "none"}, "run_times": {"this_property": ["Our DFT code, r²SCAN single point with Bader charges (16 atoms, 378 k-points): 16 s on 16 vCPUs (AMD EPYC)."]}}